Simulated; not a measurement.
{"formula": "CuBr", "space_group": "Fm-3m", "property": "orbital make-up of the electronic states", "method": {"name": "r²SCAN, with Löwdin's projections of the states", "program": "our DFT code", "known_error": "In our tests on 61 crystals, our DFT code and VASP agreed within 0.05 eV on a centre and 1 point on a share nine times in ten, but another choice of orbitals often changes a share by 10 to 60% of itself, and typically moves a centre by 0.1 eV, or by 0.3 for an early metal's d and 0.7 for a metal's p."}, "notes": ["Our DFT code projects the states on free atoms' orbitals, made orthogonal by Löwdin's method, and our own script averages over energy, so counts and shares are approximate.", "A shell's centre is the mean energy of the middle 80% of its filled states, over all its element's atoms, and its marks are the means around their 10% and 90% points. Its count includes its share of the bonds, so a formally empty shell has one too.", "Energies are from the valence-band top, and states are counted down to −12 eV, or −17 for Br 4p. A shell may have gaps between its marks, so its centre is a mean and needn't be a level. Weight in a distant band can pull a mark far out, and the centre too.", "The shares of the highest filled and the lowest empty state are means over any states that are degenerate with them. Those within 0.3 eV can differ, since a flatter band nearby can outweigh that state.", "These states are calculated without spin–orbit coupling, which would split Br 4p.", "The remaining notes are on the crystal's structure and ground state.", "Another structure of this formula, one from Alexandria in space group I4/m, lies 193 meV per atom below the crystal.", "r²SCAN binds monovalent Cu in halides too weakly against divalent Cu and the metal, by 0.3 to 0.5 eV for each Cu atom in our tests against measurement. So it makes the real CuCl, CuBr and CuI unstable, and halides with less Cu too stable.", "r²SCAN puts Cu's and Ag's filled d levels too high, so such a compound's gap is typically 1 to 2 eV too narrow, and can close."], "caution": "Some of these results are doubtful; see the notes after them.", "values": {"filled_shells": {"Cu 3d": {"electrons_per_atom": 9.9, "centre_eV": -1.32, "lower_mark_eV": -2.5, "upper_mark_eV": -0.7}, "Br 4p": {"electrons_per_atom": 5.5, "centre_eV": -4.76, "lower_mark_eV": -6.4, "upper_mark_eV": -1.9}}, "shares_within_0.3_eV_of_the_valence_band_top_percent": {"Cu 3d": 70, "Br 4p": 29, "the rest": 1}, "shares_within_0.3_eV_of_the_conduction_band_bottom_percent": {"Br 4p": 2, "Cu 3d": 1, "the rest": 97}, "shares_of_the_highest_filled_state_percent": {"Cu 3d": 68, "Br 4p": 32}, "shares_of_the_lowest_empty_state_percent": {"Cu 3d": 1, "the rest": 99}}, "structure": {"cell": {"a": 5.353}, "sites": [["Cu", "4a", 0, 0, 0], ["Br", "4b", 0.5, 0.5, 0.5]], "relaxed_in": "r²SCAN", "starting_structure": "a calculated one from the Materials Project"}, "ground_state": {"method": "r²SCAN", "program": "our DFT code", "energy_above_hull_meV_per_atom": 199, "magnetic_order": "none"}, "notes_on_the_results": {"notes": ["The rest of the states lies in shells that aren't named, such as most elements' outer s, or in no orbital, as between the atoms. At the conduction-band bottom it is so large that the named shells are a poor description. Most metals' empty p shells aren't projected on, so their neighbours' counts and shares take in part of that weight.", "The remaining notes are on the crystal's structure and ground state.", "Another structure of this formula, a measured one (COD 9013929) in space group F-43m, lies 151 meV per atom below the crystal."]}, "run_times": {"this_property": ["Our DFT code, r²SCAN single point with density of states (2 atoms, 10×10×10 k-mesh, 18×18×18 k-mesh for the density of states): 6 s on 4 vCPUs (Intel Xeon)."]}}